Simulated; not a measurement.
{"formula": "C26H18Cl6N2O2", "space_group": "P-1", "property": "electric field gradients and quadrupole couplings", "method": {"name": "r²SCAN+rVV10", "program": "dft", "known_error": "In our tests on 74 crystals, 83 quadrupole couplings of various elements lay typically 10% from the measured ones, and within 25% four times in five, though small ones can be far off."}, "notes": ["The gradients are for atoms at rest. Vzz is the tensor's principal value of largest size. A coupling is the size of eQVzz/h, for the isotope's tabulated quadrupole moment Q (Stone, IAEA, INDC(NDS)-0833, 2021). A site's number counts its element's sites in the structure's order.", "Our tests had no ²H, and no ¹⁴N in a molecule. Where water or a CH₃, NH₃ or NH₄ group turns, a measured coupling is an average, and can be far smaller.", "The remaining notes are on the crystal's structure and ground state.", "In a crystal of molecules, the gap in r²SCAN+rVV10 was typically 35 to 45% narrower than by G₀W₀ in our tests."], "caution": "Some of these results are doubtful; see the notes after them.", "structure": {"cell": {"a": 5.529, "b": 10.137, "c": 11.918, "alpha": 71.2, "beta": 91.25, "gamma": 82.15}, "sites": [["C", "2i", 0.0135, 0.1579, 0.379], ["C", "2i", 0.0263, 0.5685, 0.6138], ["C", "2i", 0.0501, 0.3741, 0.9756], ["C", "2i", 0.1361, 0.6086, 0.9527], ["C", "2i", 0.1617, 0.382, 0.326], ["C", "2i", 0.1727, 0.7925, 0.5617], ["C", "2i", 0.1813, 0.2436, 0.324], ["C", "2i", 0.1895, 0.4821, 0.9277], ["C", "2i", 0.1904, 0.6559, 0.5572], ["C", "2i", 0.3175, 0.0659, 0.8131], ["C", "2i", 0.3266, 0.4748, 0.264], ["C", "2i", 0.3614, 0.6091, 0.2536], ["C", "2i", 0.3825, 0.4633, 0.8524], ["H", "2i", 0.0274, 0.0519, 0.375], ["H", "2i", 0.0465, 0.4608, 0.6134], ["H", "2i", 0.0867, 0.277, 0.955], ["H", "2i", 0.2411, 0.6931, 0.9154], ["H", "2i", 0.2655, 0.6803, 0.2939], ["H", "2i", 0.3042, 0.8598, 0.52], ["H", "2i", 0.3256, 0.2047, 0.2777], ["H", "2i", 0.3362, 0.6163, 0.5116], ["H", "2i", 0.3637, 0.1506, 0.8436], ["O", "2i", 0.491, 0.4286, 0.1956], ["N", "2i", 0.4553, 0.3531, 0.8202], ["Cl", "2i", 0.0068, 0.0483, 0.8353], ["Cl", "2i", 0.3694, 0.1147, 0.6594], ["Cl", "2i", 0.5063, 0.9061, 0.8951]], "relaxed_in": "r²SCAN+rVV10", "starting_structure": "a measured one from the Crystallography Open Database"}, "values": {"sites": {"C1": {"Vzz_1e21_V_per_m2": 3.15, "asymmetry": 0.06}, "C2": {"Vzz_1e21_V_per_m2": 2.69, "asymmetry": 0.18}, "C3": {"Vzz_1e21_V_per_m2": 2.87, "asymmetry": 0.18}, "C4": {"Vzz_1e21_V_per_m2": 2.98, "asymmetry": 0.18}, "C5": {"Vzz_1e21_V_per_m2": 2.27, "asymmetry": 0.7}, "C6": {"Vzz_1e21_V_per_m2": 2.96, "asymmetry": 0.14}, "C7": {"Vzz_1e21_V_per_m2": 2.92, "asymmetry": 0.19}, "C8": {"Vzz_1e21_V_per_m2": 2.19, "asymmetry": 0.74}, "C9": {"Vzz_1e21_V_per_m2": 2.86, "asymmetry": 0.17}, "C10": {"Vzz_1e21_V_per_m2": -4.61, "asymmetry": 0.03}, "C11": {"Vzz_1e21_V_per_m2": -3.28, "asymmetry": 0.95}, "C12": {"Vzz_1e21_V_per_m2": -1.9, "asymmetry": 0.3}, "C13": {"Vzz_1e21_V_per_m2": -2.99, "asymmetry": 0.68}, "H1": {"Vzz_1e21_V_per_m2": 2.87, "asymmetry": 0.05, "isotope": "2H", "quadrupole_coupling_size_MHz": 0.199, "highest_NQR_line_MHz": 0.152}, "H2": {"Vzz_1e21_V_per_m2": 2.86, "asymmetry": 0.07, "isotope": "2H", "quadrupole_coupling_size_MHz": 0.198, "highest_NQR_line_MHz": 0.152}, "H3": {"Vzz_1e21_V_per_m2": 2.89, "asymmetry": 0.05, "isotope": "2H", "quadrupole_coupling_size_MHz": 0.199, "highest_NQR_line_MHz": 0.152}, "H4": {"Vzz_1e21_V_per_m2": 2.86, "asymmetry": 0.06, "isotope": "2H", "quadrupole_coupling_size_MHz": 0.198, "highest_NQR_line_MHz": 0.152}, "H5": {"Vzz_1e21_V_per_m2": 2.95, "asymmetry": 0.09, "isotope": "2H", "quadrupole_coupling_size_MHz": 0.204, "highest_NQR_line_MHz": 0.157}, "H6": {"Vzz_1e21_V_per_m2": 2.91, "asymmetry": 0.06, "isotope": "2H", "quadrupole_coupling_size_MHz": 0.201, "highest_NQR_line_MHz": 0.154}, "H7": {"Vzz_1e21_V_per_m2": 2.87, "asymmetry": 0.06, "isotope": "2H", "quadrupole_coupling_size_MHz": 0.198, "highest_NQR_line_MHz": 0.152}, "H8": {"Vzz_1e21_V_per_m2": 2.89, "asymmetry": 0.06, "isotope": "2H", "quadrupole_coupling_size_MHz": 0.2, "highest_NQR_line_MHz": 0.153}, "H9": {"Vzz_1e21_V_per_m2": 2.31, "asymmetry": 0.03, "isotope": "2H", "quadrupole_coupling_size_MHz": 0.159, "highest_NQR_line_MHz": 0.121}, "O": {"Vzz_1e21_V_per_m2": 13.5, "asymmetry": 0.1, "isotope": "17O", "quadrupole_coupling_size_MHz": 8.37, "highest_NQR_line_MHz": 2.51}, "N": {"Vzz_1e21_V_per_m2": -7.79, "asymmetry": 0.03, "isotope": "14N", "quadrupole_coupling_size_MHz": 3.85, "highest_NQR_line_MHz": 2.92}, "Cl1": {"Vzz_1e21_V_per_m2": 38.1, "asymmetry": 0.01, "Vzz_axis": "towards a neighbouring C", "isotope": "35Cl", "quadrupole_coupling_size_MHz": 75.2, "highest_NQR_line_MHz": 37.6}, "Cl2": {"Vzz_1e21_V_per_m2": 37.8, "asymmetry": 0.02, "Vzz_axis": "towards a neighbouring C", "isotope": "35Cl", "quadrupole_coupling_size_MHz": 74.7, "highest_NQR_line_MHz": 37.3}, "Cl3": {"Vzz_1e21_V_per_m2": 37.7, "asymmetry": 0.01, "Vzz_axis": "towards a neighbouring C", "isotope": "35Cl", "quadrupole_coupling_size_MHz": 74.5, "highest_NQR_line_MHz": 37.2}}}, "ground_state": {"method": "r²SCAN+rVV10", "program": "dft", "energy_above_hull_meV_per_atom": 297, "magnetic_order": "none"}, "notes_on_the_results": {"notes": ["By Löwdin's projections, Cl1's p orbital along the axis of Vzz holds 1.24 electrons, and the two across it 1.94 each on average; Cl2's p orbital along the axis of Vzz holds 1.24 electrons, and the two across it 1.95 each on average; Cl3's p orbital along the axis of Vzz holds 1.24 electrons, and the two across it 1.94 each on average. These counts move charge from anions to cations, so they compare only between sites with like neighbours, and to about 0.03 electron. In our tests such counts followed large changes of a gradient, but not always those of about 10%.", "Where the asymmetry is near 1, Vzz's sign and axis say little.", "The remaining notes are on the crystal's structure and ground state.", "Its volume ends 6% smaller than in the measured structure from which it began. The calculation leaves out thermal and zero-point expansion."]}, "run_times": {"this_property": ["r²SCAN+rVV10 single point with electric field gradients (54 atoms, 72 k-points): 25 s on 16 vCPUs (AMD EPYC).", "r²SCAN+rVV10 single point (54 atoms, 72 k-points): 43 s on 16 vCPUs (AMD EPYC).", "Together these used 18 vCPU-minutes."]}}